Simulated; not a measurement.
{"formula": "SrSnSiO5", "space_group": "C2/c", "property": "elastic stiffness", "method": {"name": "r²SCAN, from the stresses under strains of about 1% with the atoms relaxed, at 0 K", "program": "dft", "known_error": "In our tests of r²SCAN on semiconductors and insulators without moments, the bulk modulus was typically 6% from the measured one (167 crystals), and the shear modulus 4%, mostly too high (57)."}, "notes": ["The constants are the independent ones, in Voigt's notation, with x along a and y in the plane of a and b.", "The values leave out spin–orbit coupling.", "The remaining notes are on the crystal's structure and ground state.", "The gap in r²SCAN is typically 20 to 30% too narrow, by our tests."], "caution": "Some of these results are doubtful; see the notes after them.", "structure": {"cell": {"a": 6.823, "b": 9.149, "c": 7.228, "beta": 113.55}, "sites": [["Sr", "4e", 0, 0.3383, 0.25], ["Sn", "4a", 0, 0, 0], ["Si", "4e", 0, 0.686, 0.25], ["O", "4e", 0, 0.079, 0.25], ["O", "8f", 0.1, 0.2109, 0.6223], ["O", "8f", 0.1796, 0.4239, 0.9085]], "relaxed_in": "r²SCAN", "starting_structure": "a calculated one from the Alexandria database"}, "values": {"bulk_modulus_GPa": null, "shear_modulus_GPa": null, "young_modulus_GPa": null, "poisson_ratio": null, "elastically_stable": null, "elastic_constants_GPa": {"C11": 203, "C12": 72.8, "C13": 62.8, "C22": 315, "C23": 92.9, "C33": 215, "C44": 12.5, "C55": 80.5, "C66": 54.9, "C15": 42.5, "C25": 3.0, "C35": -21.0, "C46": 26.5}, "density_g_per_cm3": 5.05}, "ground_state": {"method": "r²SCAN", "program": "dft", "energy_above_hull_meV_per_atom": 7, "magnetic_order": "none"}, "notes_on_the_results": {"notes": ["No moduli are given, since a strain in the proportions ε₄ = 1, ε₆ = −0.5 costs too little to tell whether the crystal is mechanically stable."]}, "run_times": {"this_property": ["r²SCAN relaxation in a fixed cell for the elastic constants, 9 runs (16 atoms, 100 k-points): from 9 s (1 step) to 31 s (6 steps) on 16 vCPUs (AMD EPYC), summing to 2.8 min."]}}